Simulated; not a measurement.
{"formula": "Ba4YMo3O12", "space_group": "Immm", "property": "effective masses", "method": {"name": "r²SCAN+U without spin–orbit coupling or phonons, as the bare bands' conductivity masses, averaged over each edge's carriers at 300 K", "program": "The DFT code and BoltzTraP2 26.3.1"}, "notes": ["A carrier's mass is the harmonic mean over directions.", "The distance to the next band is the least at one k-point, among the states within 0.1 eV of the edge.", "The moments are held in their order, which a real crystal may have lost at 300 K. Another order, even of nearly the same energy, can halve or double a heavy mass.", "Values are capped at 50 mₑ. A heavier mass is only rough, and the interpolation's noise can make it far too light.", "The calculated cell is nearly 8 copies of a smaller one. That folds the bands, so the next band can be the same one, brought from another wavevector.", "These masses can depend strongly on the U, and with the same U two codes differed by a quarter in one of our tests. Real carriers in such a crystal may hop as small polarons, which are left out.", "The remaining notes are on the crystal's structure and ground state.", "The gap in r²SCAN+U may be too narrow, but a U on Mo or W can also open a gap in a crystal that is really a metal.", "r²SCAN+U can choose the wrong magnetic order, or give one to a crystal that really has none.", "With a U, an order of the d orbitals can distort a crystal far more than it really does."], "caution": "Some of these results are doubtful; see the notes after them.", "structure": {"cell": {"a": 8.256, "b": 8.275, "c": 8.354}, "sites": [["Ba", "8k", 0.25, 0.25, 0.25], ["Y", "2a", 0, 0, 0], ["Mo", "2b", 0, 0.5, 0.5], ["Mo", "2c", 0.5, 0.5, 0], ["Mo", "2d", 0.5, 0, 0.5], ["O", "4e", 0.2639, 0, 0], ["O", "4f", 0.2376, 0.5, 0], ["O", "4g", 0, 0.2627, 0], ["O", "4h", 0, 0.2484, 0.5], ["O", "4i", 0, 0, 0.2654], ["O", "4j", 0.5, 0, 0.2561]], "relaxed_in": "r²SCAN+U (U = 2.7 eV on Mo)", "starting_structure": "a calculated one from the Alexandria database"}, "values": {"electron_mass_mₑ": 2.4, "electron_masses_by_direction_mₑ": {"along a": 0.8, "along b": "over 50", "along c": "over 50"}, "electron_density_of_states_mass_mₑ": 7.3, "effective_density_of_conduction_states_at_300_K_per_cm3": 5e+20, "distance_to_the_next_conduction_band_of_its_spin_eV": 0.07, "hole_mass_mₑ": 3.5, "hole_masses_by_direction_mₑ": {"along a": 2.0, "along c": 3.2, "along b": 15}, "hole_density_of_states_mass_mₑ": 3.4, "effective_density_of_valence_states_at_300_K_per_cm3": 1.6e+20, "distance_to_the_next_valence_band_of_its_spin_eV": 0.03}, "ground_state": {"method": "r²SCAN+U", "program": "dft", "energy_above_hull_meV_per_atom": 17, "magnetic_order": "antiferromagnetic"}, "notes_on_the_results": {"notes": ["Electrons: 0.80 mₑ along a, 240 along b and 290 along c, with a harmonic mean of 2.39. Their density-of-states mass, with all bands and valleys, is 7.30 mₑ. At the edge's own wavevector, the next band of its spin lies 0.16 eV higher. Among the states within 0.1 eV of the edge, that vertical distance falls to about 0.07 eV.", "The remaining notes are on the crystal's structure and ground state.", "The crystal's relaxation began in space group Im-3m with 20 atoms in the primitive cell, and didn't keep that symmetry."], "on_the_method": {"known_error": "We have no test on magnets or on bands as narrow as its holes', whose masses depend strongly on the functional and the U, and whose real carriers often hop as small polarons."}}, "run_times": {"this_property": ["r²SCAN+U single point with band energies, 6 runs (40 atoms, 96 k-points, spin-polarised): from 20 s (bands at 1 k-point) to 3.1 min (bands at 320 k-points) on 16 vCPUs, summing to 11 min.", "BoltzTraP2, band interpolation and Boltzmann transport (40 atoms, 14 bands, 398 irreducible k-points): 6 s on 4 vCPUs (AMD EPYC).", "Together these used 2.9 vCPU-hours."]}}